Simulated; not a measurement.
{"material": "amorphous Ta₀.₆Si₀.₄O₁.₄N₀.₆ on 4H-SiC", "family": "amorphous insulators on GaN and silicon carbide", "design": {"channel": "4H-SiC", "host": "Ta", "guest": "Si", "share": 0.4, "nitrogen": 0.3}, "what": "one periodic stack of amorphous Ta₀.₆Si₀.₄O₁.₄N₀.₆ and 4H-SiC(0001), with two interfaces", "formula": "Ta21C120H24N25O55Si134", "method": "Quenched from the melt with the learned potential PET-MAD, and partly relaxed in r²SCAN with the channel's inner planes held. The barriers use this stack's line-up, HSE06 edges for the channel, and dielectric-dependent PBE0 edges for the vibrating glass. The channel is two mirrored halves, whose backs are capped with hydrogen and face each other across a gap.", "check_against_measurements": {"summary": "Barriers for holes were compared with 18 photoemission values from three groups, mostly of simple oxides on GaN. A change of insulator within one group's values was 0.63 eV off, against 1.03 eV for predicting no change, but among the metal oxides alone it was hardly better than predicting no change. Barriers for electrons failed the same check (1.6 eV off, no better than no change), and oxynitrides, the interface's own dipole and the other properties are unchecked.", "properties": {"barrier for holes": {"bar": "missed, with an error in a change of 0.63 eV, where 0.5 was allowed and predicting no change gives 1.03", "least_change_taken_as_resolved": "0.65 eV"}}, "failed": {"barrier for electrons": "an error in a change of 1.63 eV, against a bar of 0.50 and 1.60 for predicting no change"}}, "known_limit": "Against 12 measured cases on GaN and SiC, ten of this method's conduction edges were within about 0.8 eV, as often high as low. MgO's was about 3 eV too low, and that of an oxide of Al and Ti 1.5 eV too high. So a change in the barrier for electrons between insulators was no better than predicting none.", "caveats": ["By our own rule, a cell is partly crystallised if its cations' strongest Bragg peak is over half a perfect crystal's. Glassy ones have 0.15 to 0.4 of it, and some lie between.", "The hybrid's gaps of these glasses can miss those of real films by about 2 eV either way. Silica's is 9.9 eV against a measured 8.9 (Afanas'ev and Stesmans, 2000), and MgO's barriers on GaN are 2.3 eV for holes and 0.1 for electrons, against a measured 1.2 and 2.8 (Supardan and colleagues, 2019)."], "quench_ps": 13.8, "partly_crystallised": false, "strongest_bragg_peak_of_the_cations": 0.212, "barriers_ev": {"electrons": -0.246, "holes": 1.598}, "r2scan_gap_at_one_k_point_ev": 1.672, "largest_force_left_ev_angstrom": 0.101, "structure_from_learned_potential": {"lattice_angstrom": [[9.228, 5.328, 0.0], [-9.228, 5.328, 0.0], [0.0, 0.0, 46.036]], "sites_fractional": [["Si", 0.0013, 0.5102, 0.5989], ["Si", 0.164, 0.843, 0.5916], ["Si", 0.9963, 0.0112, 0.5968], ["Si", 0.1674, 0.3506, 0.5969], ["Si", 0.3326, 0.6793, 0.5945], ["Si", 0.332, 0.1749, 0.5942], ["Si", 0.5032, 0.5074, 0.5981], ["Si", 0.67, 0.8427, 0.5964], ["Si", 0.4981, 0.0111, 0.5965], ["Si", 0.6626, 0.3363, 0.5947], ["Si", 0.833, 0.6753, 0.5941], ["Si", 0.8292, 0.1735, 0.5947], ["C", 0.1641, 0.6721, 0.5808], ["C", 0.3336, 0.0084, 0.5802], ["C", 0.1648, 0.1772, 0.5833], ["C", 0.3377, 0.5115, 0.5829], ["C", 0.502, 0.8442, 0.583], ["C", 0.4992, 0.3419, 0.5813], ["C", 0.6659, 0.6731, 0.582], ["C", 0.8322, 0.007, 0.5809], ["C", 0.6629, 0.1716, 0.5809], ["C", 0.8331, 0.506, 0.5833], ["C", 0.9965, 0.8427, 0.5811], ["C", 0.9985, 0.3428, 0.5828], ["Si", 0.1657, 0.6662, 0.5404], ["Si", 0.3343, 0.0017, 0.54], ["Si", 0.1658, 0.1687, 0.5414], ["Si", 0.3346, 0.5019, 0.5413], ["Si", 0.5008, 0.8358, 0.5412], ["Si", 0.5, 0.3353, 0.5407], ["Si", 0.6661, 0.6673, 0.5409], ["Si", 0.8332, 0.0008, 0.5407], ["Si", 0.6653, 0.1666, 0.5405], ["Si", 0.8337, 0.5007, 0.5413], ["Si", 0.9988, 0.8352, 0.5403], ["Si", 0.9999, 0.3355, 0.5414], ["C", 0.1667, 0.5, 0.527], ["C", 0.3333, 0.8333, 0.527], ["C", 0.1667, 1.0, 0.527], ["C", 0.3333, 0.3333, 0.527], ["C", 0.5, 0.6667, 0.527], ["C", 0.5, 0.1667, 0.527], ["C", 0.6667, 0.5, 0.527], ["C", 0.8333, 0.8333, 0.527], ["C", 0.6667, 1.0, 0.527], ["C", 0.8333, 0.3333, 0.527], ["C", 0.0, 0.6667, 0.527], ["C", 0.0, 0.1667, 0.527], ["Si", 0.1667, 0.5, 0.4859], ["Si", 0.3333, 0.8333, 0.4859], ["Si", 0.1667, 1.0, 0.4859], ["Si", 0.3333, 0.3333, 0.4859], ["Si", 0.5, 0.6667, 0.4859], ["Si", 0.5, 0.1667, 0.4859], ["Si", 0.6667, 0.5, 0.4859], ["Si", 0.8333, 0.8333, 0.4859], ["Si", 0.6667, 1.0, 0.4859], ["Si", 0.8333, 0.3333, 0.4859], ["Si", 0.0, 0.6667, 0.4859], ["Si", 0.0, 0.1667, 0.4859], ["C", 0.1667, 0.6667, 0.4722], ["C", 0.3333, 0.0, 0.4722], ["C", 0.1667, 0.1667, 0.4722], ["C", 0.3333, 0.5, 0.4722], ["C", 0.5, 0.8333, 0.4722], ["C", 0.5, 0.3333, 0.4722], ["C", 0.6667, 0.6667, 0.4722], ["C", 0.8333, 0.0, 0.4722], ["C", 0.6667, 0.1667, 0.4722], ["C", 0.8333, 0.5, 0.4722], ["C", 0.0, 0.8333, 0.4722], ["C", 0.0, 0.3333, 0.4722], ["Si", 0.1667, 0.6667, 0.4312], ["Si", 0.3333, 0.0, 0.4312], ["Si", 0.1667, 0.1667, 0.4312], ["Si", 0.3333, 0.5, 0.4312], ["Si", 0.5, 0.8333, 0.4312], ["Si", 0.5, 0.3333, 0.4312], ["Si", 0.6667, 0.6667, 0.4312], ["Si", 0.8333, 0.0, 0.4312], ["Si", 0.6667, 0.1667, 0.4312], ["Si", 0.8333, 0.5, 0.4312], ["Si", 0.0, 0.8333, 0.4312], ["Si", 0.0, 0.3333, 0.4312], ["C", 1.0, 0.5, 0.4176], ["C", 0.1667, 0.8333, 0.4176], ["C", 0.0, 0.0, 0.4176], ["C", 0.1667, 0.3333, 0.4176], ["C", 0.3333, 0.6667, 0.4176], ["C", 0.3333, 0.1667, 0.4176], ["C", 0.5, 0.5, 0.4176], ["C", 0.6667, 0.8333, 0.4176], ["C", 0.5, 1.0, 0.4176], ["C", 0.6667, 0.3333, 0.4176], ["C", 0.8333, 0.6667, 0.4176], ["C", 0.8333, 0.1667, 0.4176], ["Si", 1.0, 0.5, 0.3765], ["Si", 0.1667, 0.8333, 0.3765], ["Si", 0.0, 0.0, 0.3765], ["Si", 0.1667, 0.3333, 0.3765], ["Si", 0.3333, 0.6667, 0.3765], ["Si", 0.3333, 0.1667, 0.3765], ["Si", 0.5, 0.5, 0.3765], ["Si", 0.6667, 0.8333, 0.3765], ["Si", 0.5, 1.0, 0.3765], ["Si", 0.6667, 0.3333, 0.3765], ["Si", 0.8333, 0.6667, 0.3765], ["Si", 0.8333, 0.1667, 0.3765], ["C", 0.1667, 0.6667, 0.3628], ["C", 0.3333, 0.0, 0.3628], ["C", 0.1667, 0.1667, 0.3628], ["C", 0.3333, 0.5, 0.3628], ["C", 0.5, 0.8333, 0.3628], ["C", 0.5, 0.3333, 0.3628], ["C", 0.6667, 0.6667, 0.3628], ["C", 0.8333, 0.0, 0.3628], ["C", 0.6667, 0.1667, 0.3628], ["C", 0.8333, 0.5, 0.3628], ["C", 0.0, 0.8333, 0.3628], ["C", 0.0, 0.3333, 0.3628], ["H", 0.1667, 0.6667, 0.3396], ["H", 0.3333, 0.0, 0.3396], ["H", 0.1667, 0.1667, 0.3396], ["H", 0.3333, 0.5, 0.3396], ["H", 0.5, 0.8333, 0.3396], ["H", 0.5, 0.3333, 0.3396], ["H", 0.6667, 0.6667, 0.3396], ["H", 0.8333, 0.0, 0.3396], ["H", 0.6667, 0.1667, 0.3396], ["H", 0.8333, 0.5, 0.3396], ["H", 0.0, 0.8333, 0.3396], ["H", 0.0, 0.3333, 0.3396], ["Si", 0.0001, 0.4998, 0.0021], ["Si", 0.1752, 0.8313, 0.9989], ["Si", 0.0022, 0.0027, 0.9994], ["Si", 0.1657, 0.3334, 0.9976], ["Si", 0.332, 0.6616, 0.0024], ["Si", 0.3394, 0.1681, 0.9977], ["Si", 0.504, 0.4996, 0.9994], ["Si", 0.6633, 0.833, 0.0001], ["Si", 0.501, 0.9981, 0.0022], ["Si", 0.6751, 0.3337, 0.9993], ["Si", 0.8312, 0.6673, 0.999], ["Si", 0.8297, 0.1592, 0.9998], ["C", 0.1672, 0.6652, 0.0151], ["C", 0.3346, 0.0006, 0.0134], ["C", 0.1719, 0.17, 0.0121], ["C", 0.334, 0.4949, 0.0132], ["C", 0.4976, 0.83, 0.0149], ["C", 0.5064, 0.3337, 0.0124], ["C", 0.6665, 0.668, 0.0136], ["C", 0.8325, 0.9967, 0.0139], ["C", 0.6687, 0.1665, 0.0141], ["C", 0.8344, 0.502, 0.0136], ["C", 0.0043, 0.8333, 0.0111], ["C", 0.9984, 0.3292, 0.0132], ["Si", 0.1667, 0.6669, 0.0554], ["Si", 0.333, 0.0003, 0.0545], ["Si", 0.1681, 0.1681, 0.0538], ["Si", 0.3332, 0.4981, 0.0545], ["Si", 0.4996, 0.8325, 0.0553], ["Si", 0.5012, 0.3332, 0.054], ["Si", 0.6666, 0.6671, 0.0545], ["Si", 0.8332, 0.9995, 0.0547], ["Si", 0.6673, 0.1672, 0.0549], ["Si", 0.833, 0.5003, 0.0547], ["Si", 0.0009, 0.8334, 0.0536], ["Si", 0.9999, 0.3319, 0.0545], ["C", 0.1667, 0.5, 0.0682], ["C", 0.3333, 0.8333, 0.0682], ["C", 0.1667, 1.0, 0.0682], ["C", 0.3333, 0.3333, 0.0682], ["C", 0.5, 0.6667, 0.0682], ["C", 0.5, 0.1667, 0.0682], ["C", 0.6667, 0.5, 0.0682], ["C", 0.8333, 0.8333, 0.0682], ["C", 0.6667, 1.0, 0.0682], ["C", 0.8333, 0.3333, 0.0682], ["C", 0.0, 0.6667, 0.0682], ["C", 0.0, 0.1667, 0.0682], ["Si", 0.1667, 0.5, 0.1094], ["Si", 0.3333, 0.8333, 0.1094], ["Si", 0.1667, 1.0, 0.1094], ["Si", 0.3333, 0.3333, 0.1094], ["Si", 0.5, 0.6667, 0.1094], ["Si", 0.5, 0.1667, 0.1094], ["Si", 0.6667, 0.5, 0.1094], ["Si", 0.8333, 0.8333, 0.1094], ["Si", 0.6667, 1.0, 0.1094], ["Si", 0.8333, 0.3333, 0.1094], ["Si", 0.0, 0.6667, 0.1094], ["Si", 0.0, 0.1667, 0.1094], ["C", 0.1667, 0.6667, 0.1231], ["C", 0.3333, 0.0, 0.1231], ["C", 0.1667, 0.1667, 0.1231], ["C", 0.3333, 0.5, 0.1231], ["C", 0.5, 0.8333, 0.1231], ["C", 0.5, 0.3333, 0.1231], ["C", 0.6667, 0.6667, 0.1231], ["C", 0.8333, 0.0, 0.1231], ["C", 0.6667, 0.1667, 0.1231], ["C", 0.8333, 0.5, 0.1231], ["C", 0.0, 0.8333, 0.1231], ["C", 0.0, 0.3333, 0.1231], ["Si", 0.1667, 0.6667, 0.1641], ["Si", 0.3333, 0.0, 0.1641], ["Si", 0.1667, 0.1667, 0.1641], ["Si", 0.3333, 0.5, 0.1641], ["Si", 0.5, 0.8333, 0.1641], ["Si", 0.5, 0.3333, 0.1641], ["Si", 0.6667, 0.6667, 0.1641], ["Si", 0.8333, 0.0, 0.1641], ["Si", 0.6667, 0.1667, 0.1641], ["Si", 0.8333, 0.5, 0.1641], ["Si", 0.0, 0.8333, 0.1641], ["Si", 0.0, 0.3333, 0.1641], ["C", 1.0, 0.5, 0.1776], ["C", 0.1667, 0.8333, 0.1776], ["C", 0.0, 0.0, 0.1776], ["C", 0.1667, 0.3333, 0.1776], ["C", 0.3333, 0.6667, 0.1776], ["C", 0.3333, 0.1667, 0.1776], ["C", 0.5, 0.5, 0.1776], ["C", 0.6667, 0.8333, 0.1776], ["C", 0.5, 1.0, 0.1776], ["C", 0.6667, 0.3333, 0.1776], ["C", 0.8333, 0.6667, 0.1776], ["C", 0.8333, 0.1667, 0.1776], ["Si", 1.0, 0.5, 0.2188], ["Si", 0.1667, 0.8333, 0.2188], ["Si", 0.0, 0.0, 0.2188], ["Si", 0.1667, 0.3333, 0.2188], ["Si", 0.3333, 0.6667, 0.2188], ["Si", 0.3333, 0.1667, 0.2188], ["Si", 0.5, 0.5, 0.2188], ["Si", 0.6667, 0.8333, 0.2188], ["Si", 0.5, 1.0, 0.2188], ["Si", 0.6667, 0.3333, 0.2188], ["Si", 0.8333, 0.6667, 0.2188], ["Si", 0.8333, 0.1667, 0.2188], ["C", 0.1667, 0.6667, 0.2325], ["C", 0.3333, 0.0, 0.2325], ["C", 0.1667, 0.1667, 0.2325], ["C", 0.3333, 0.5, 0.2325], ["C", 0.5, 0.8333, 0.2325], ["C", 0.5, 0.3333, 0.2325], ["C", 0.6667, 0.6667, 0.2325], ["C", 0.8333, 0.0, 0.2325], ["C", 0.6667, 0.1667, 0.2325], ["C", 0.8333, 0.5, 0.2325], ["C", 0.0, 0.8333, 0.2325], ["C", 0.0, 0.3333, 0.2325], ["H", 0.1667, 0.6667, 0.2557], ["H", 0.3333, 0.0, 0.2557], ["H", 0.1667, 0.1667, 0.2557], ["H", 0.3333, 0.5, 0.2557], ["H", 0.5, 0.8333, 0.2557], ["H", 0.5, 0.3333, 0.2557], ["H", 0.6667, 0.6667, 0.2557], ["H", 0.8333, 0.0, 0.2557], ["H", 0.6667, 0.1667, 0.2557], ["H", 0.8333, 0.5, 0.2557], ["H", 0.0, 0.8333, 0.2557], ["H", 0.0, 0.3333, 0.2557], ["O", 0.1114, 0.3677, 0.8587], ["Ta", 0.4492, 0.1692, 0.927], ["O", 0.2776, 0.9409, 0.9153], ["N", 0.4693, 0.0148, 0.6357], ["Ta", 0.6619, 0.5541, 0.9335], ["O", 0.6234, 0.6738, 0.9109], ["O", 0.519, 0.5028, 0.964], ["Si", 0.3812, 0.8349, 0.8323], ["O", 0.3233, 0.7087, 0.6305], ["O", 0.8675, 0.9201, 0.7152], ["O", 0.0655, 0.6342, 0.737], ["O", 0.1985, 0.511, 0.7539], ["Si", 0.4667, 0.1131, 0.8024], ["O", 0.0766, 0.0979, 0.9064], ["Ta", 0.1555, 0.9988, 0.8891], ["N", 0.4922, 0.2669, 0.6781], ["O", 0.4879, 0.5476, 0.7745], ["Ta", 0.5326, 0.3246, 0.8669], ["O", 0.587, 0.1921, 0.7773], ["O", 0.1778, 0.3993, 0.6308], ["O", 0.1515, 0.0575, 0.8509], ["N", 0.8086, 0.1432, 0.9616], ["Ta", 0.3119, 0.4978, 0.8511], ["Ta", 0.8976, 0.3254, 0.8748], ["O", 0.9858, 0.5368, 0.8705], ["N", 0.551, 0.3666, 0.9116], ["O", 0.7661, 0.586, 0.8627], ["Si", 0.0681, 0.482, 0.7306], ["O", 0.6402, 0.3086, 0.6296], ["O", 0.9596, 0.1726, 0.6839], ["O", 0.2951, 0.4007, 0.6779], ["Si", 0.6079, 0.949, 0.9445], ["O", 0.8221, 0.4513, 0.7755], ["O", 0.7433, 0.0637, 0.7494], ["O", 0.3681, 0.8787, 0.7237], ["N", 0.9705, 0.7495, 0.6944], ["Ta", 0.3124, 0.5339, 0.7868], ["O", 0.928, 0.8286, 0.8365], ["O", 0.0195, 0.7975, 0.8874], ["N", 0.9181, 0.3206, 0.7345], ["N", 0.0107, 0.5395, 0.6365], ["Si", 0.7709, 0.2556, 0.9412], ["N", 0.1447, 0.3524, 0.9581], ["O", 0.6969, 0.9533, 0.9133], ["O", 0.0923, 0.192, 0.7401], ["N", 0.3449, 0.6613, 0.8208], ["O", 0.6451, 0.8425, 0.9649], ["Si", 0.8215, 0.7508, 0.7077], ["Si", 0.4899, 0.1906, 0.6461], ["N", 0.9064, 0.3021, 0.9156], ["Ta", 0.9057, 0.1193, 0.722], ["N", 0.8107, 0.1595, 0.631], ["Si", 0.5691, 0.6013, 0.7429], ["Ta", 0.9971, 0.1688, 0.9389], ["O", 0.9807, 0.0175, 0.6322], ["N", 0.532, 0.5253, 0.6356], ["O", 0.3086, 0.6392, 0.9671], ["O", 0.1426, 0.9523, 0.7389], ["Ta", 0.1587, 0.8092, 0.7154], ["O", 0.51, 0.9921, 0.9671], ["Ta", 0.2363, 0.5313, 0.6644], ["Si", 0.2784, 0.8044, 0.9337], ["N", 0.2201, 0.3656, 0.8083], ["Ta", 0.5086, 0.8367, 0.7066], ["N", 0.0311, 0.0495, 0.7969], ["Si", 0.6786, 0.6848, 0.6467], ["Si", 0.9086, 0.621, 0.8843], ["O", 0.3473, 0.1801, 0.6293], ["Ta", 0.1168, 0.9239, 0.8184], ["Ta", 0.489, 0.4389, 0.6799], ["O", 0.8071, 0.6577, 0.9641], ["O", 0.836, 0.6883, 0.6316], ["O", 0.2312, 0.8474, 0.836], ["N", 0.9094, 0.2523, 0.7986], ["O", 0.5513, 0.7413, 0.7365], ["O", 0.5036, 0.2107, 0.8318], ["O", 0.0108, 0.5043, 0.9666], ["N", 0.686, 0.8376, 0.6339], ["N", 0.3632, 0.173, 0.961], ["Ta", 0.018, 0.2063, 0.8221], ["O", 0.8341, 0.5646, 0.9151], ["O", 0.6168, 0.1409, 0.9246], ["Ta", 0.8368, 0.6277, 0.7773], ["O", 0.4471, 0.8372, 0.9256], ["O", 0.3649, 0.1514, 0.8854], ["O", 0.0226, 0.7669, 0.7889], ["N", 0.1649, 0.8519, 0.6283], ["O", 0.7078, 0.3399, 0.9628], ["Ta", 0.8283, 0.0352, 0.6541], ["Ta", 0.7862, 0.2431, 0.7681], ["N", 0.0018, 0.0403, 0.9638], ["N", 0.4459, 0.4309, 0.8534], ["O", 0.6686, 0.7724, 0.8552], ["O", 0.4687, 0.9615, 0.8085], ["O", 0.1149, 0.4945, 0.6968], ["N", 0.7551, 0.6627, 0.7424], ["O", 0.177, 0.6331, 0.9232], ["O", 0.7176, 0.3082, 0.8694], ["O", 0.7216, 0.6312, 0.8084], ["O", 0.2058, 0.8231, 0.9639], ["Si", 0.1562, 0.5226, 0.9506], ["O", 0.3784, 0.6213, 0.8834], ["Ta", 0.5668, 0.7971, 0.8878], ["Ta", 0.1619, 0.0969, 0.7656], ["Ta", 0.0184, 0.7039, 0.6538], ["N", 0.2184, 0.7874, 0.6758], ["N", 0.2937, 0.0739, 0.7921], ["O", 0.8788, 0.1553, 0.8542], ["O", 0.6816, 0.9848, 0.6886], ["Si", 0.314, 0.8557, 0.6443], ["N", 0.4139, 0.6924, 0.6804], ["Si", 0.7626, 0.7061, 0.8409], ["N", 0.6842, 0.6586, 0.683], ["O", 0.4797, 0.8774, 0.8618], ["O", 0.4886, 0.4644, 0.7219]]}, "structure_after_r2scan": {"lattice_angstrom": [[9.228, 5.328, 0.0], [-9.228, 5.328, 0.0], [0.0, 0.0, 46.036]], "sites_fractional": [["Si", 0.9991, 0.5049, 0.5977], ["Si", 0.1646, 0.8387, 0.5922], ["Si", 0.9983, 0.0074, 0.5962], ["Si", 0.1678, 0.3469, 0.5968], ["Si", 0.3324, 0.6738, 0.5946], ["Si", 0.3329, 0.171, 0.5943], ["Si", 0.5042, 0.5033, 0.5978], ["Si", 0.6703, 0.8378, 0.5966], ["Si", 0.4975, 0.0053, 0.5965], ["Si", 0.6625, 0.3315, 0.5944], ["Si", 0.8339, 0.6714, 0.5938], ["Si", 0.83, 0.1691, 0.5951], ["C", 0.1649, 0.6686, 0.5809], ["C", 0.3334, 0.0045, 0.5804], ["C", 0.1663, 0.1746, 0.5834], ["C", 0.3381, 0.5077, 0.583], ["C", 0.502, 0.8393, 0.5833], ["C", 0.4994, 0.338, 0.5813], ["C", 0.6665, 0.6697, 0.582], ["C", 0.8326, 0.0032, 0.5812], ["C", 0.6638, 0.1672, 0.5811], ["C", 0.8315, 0.5019, 0.5828], ["C", 0.9978, 0.8392, 0.5812], ["C", 0.9985, 0.3383, 0.5827], ["Si", 0.1659, 0.6659, 0.5404], ["Si", 0.3341, 0.001, 0.5401], ["Si", 0.1661, 0.1683, 0.5413], ["Si", 0.3347, 0.5012, 0.5413], ["Si", 0.5009, 0.8351, 0.5412], ["Si", 0.4999, 0.3347, 0.5407], ["Si", 0.6662, 0.6669, 0.5408], ["Si", 0.8331, 0.0001, 0.5407], ["Si", 0.6654, 0.1657, 0.5405], ["Si", 0.8331, 0.4998, 0.541], ["Si", 0.9991, 0.8347, 0.5403], ["Si", 0.9998, 0.3344, 0.5413], ["C", 0.1667, 0.5, 0.527], ["C", 0.3333, 0.8333, 0.527], ["C", 0.1667, 1.0, 0.527], ["C", 0.3333, 0.3333, 0.527], ["C", 0.5, 0.6667, 0.527], ["C", 0.5, 0.1667, 0.527], ["C", 0.6667, 0.5, 0.527], ["C", 0.8333, 0.8333, 0.527], ["C", 0.6667, 1.0, 0.527], ["C", 0.8333, 0.3333, 0.527], ["C", 0.0, 0.6667, 0.527], ["C", 0.0, 0.1667, 0.527], ["Si", 0.1667, 0.5, 0.4859], ["Si", 0.3333, 0.8333, 0.4859], ["Si", 0.1667, 1.0, 0.4859], ["Si", 0.3333, 0.3333, 0.4859], ["Si", 0.5, 0.6667, 0.4859], ["Si", 0.5, 0.1667, 0.4859], ["Si", 0.6667, 0.5, 0.4859], ["Si", 0.8333, 0.8333, 0.4859], ["Si", 0.6667, 1.0, 0.4859], ["Si", 0.8333, 0.3333, 0.4859], ["Si", 0.0, 0.6667, 0.4859], ["Si", 0.0, 0.1667, 0.4859], ["C", 0.1667, 0.6667, 0.4722], ["C", 0.3333, 0.0, 0.4722], ["C", 0.1667, 0.1667, 0.4722], ["C", 0.3333, 0.5, 0.4722], ["C", 0.5, 0.8333, 0.4722], ["C", 0.5, 0.3333, 0.4722], ["C", 0.6667, 0.6667, 0.4722], ["C", 0.8333, 0.0, 0.4722], ["C", 0.6667, 0.1667, 0.4722], ["C", 0.8333, 0.5, 0.4722], ["C", 0.0, 0.8333, 0.4722], ["C", 0.0, 0.3333, 0.4722], ["Si", 0.1667, 0.6667, 0.4312], ["Si", 0.3333, 0.0, 0.4312], ["Si", 0.1667, 0.1667, 0.4312], ["Si", 0.3333, 0.5, 0.4312], ["Si", 0.5, 0.8333, 0.4312], ["Si", 0.5, 0.3333, 0.4312], ["Si", 0.6667, 0.6667, 0.4312], ["Si", 0.8333, 0.0, 0.4312], ["Si", 0.6667, 0.1667, 0.4312], ["Si", 0.8333, 0.5, 0.4312], ["Si", 0.0, 0.8333, 0.4312], ["Si", 0.0, 0.3333, 0.4312], ["C", 1.0, 0.5, 0.4176], ["C", 0.1667, 0.8333, 0.4176], ["C", 0.0, 0.0, 0.4176], ["C", 0.1667, 0.3333, 0.4176], ["C", 0.3333, 0.6667, 0.4176], ["C", 0.3333, 0.1667, 0.4176], ["C", 0.5, 0.5, 0.4176], ["C", 0.6667, 0.8333, 0.4176], ["C", 0.5, 1.0, 0.4176], ["C", 0.6667, 0.3333, 0.4176], ["C", 0.8333, 0.6667, 0.4176], ["C", 0.8333, 0.1667, 0.4176], ["Si", 1.0, 0.5, 0.3765], ["Si", 0.1667, 0.8333, 0.3765], ["Si", 0.0, 0.0, 0.3765], ["Si", 0.1667, 0.3333, 0.3765], ["Si", 0.3333, 0.6667, 0.3765], ["Si", 0.3333, 0.1667, 0.3765], ["Si", 0.5, 0.5, 0.3765], ["Si", 0.6667, 0.8333, 0.3765], ["Si", 0.5, 1.0, 0.3765], ["Si", 0.6667, 0.3333, 0.3765], ["Si", 0.8333, 0.6667, 0.3765], ["Si", 0.8333, 0.1667, 0.3765], ["C", 0.1667, 0.6667, 0.3628], ["C", 0.3333, 0.0, 0.3628], ["C", 0.1667, 0.1667, 0.3628], ["C", 0.3333, 0.5, 0.3628], ["C", 0.5, 0.8333, 0.3628], ["C", 0.5, 0.3333, 0.3628], ["C", 0.6667, 0.6667, 0.3628], ["C", 0.8333, 0.0, 0.3628], ["C", 0.6667, 0.1667, 0.3628], ["C", 0.8333, 0.5, 0.3628], ["C", 0.0, 0.8333, 0.3628], ["C", 0.0, 0.3333, 0.3628], ["H", 0.1667, 0.6667, 0.3396], ["H", 0.3333, 0.0, 0.3396], ["H", 0.1667, 0.1667, 0.3396], ["H", 0.3333, 0.5, 0.3396], ["H", 0.5, 0.8333, 0.3396], ["H", 0.5, 0.3333, 0.3396], ["H", 0.6667, 0.6667, 0.3396], ["H", 0.8333, 0.0, 0.3396], ["H", 0.6667, 0.1667, 0.3396], ["H", 0.8333, 0.5, 0.3396], ["H", 0.0, 0.8333, 0.3396], ["H", 0.0, 0.3333, 0.3396], ["Si", 0.9991, 0.4952, 0.0024], ["Si", 0.1715, 0.8255, 0.9994], ["Si", 0.0008, 0.9978, 0.0], ["Si", 0.166, 0.3302, 0.9984], ["Si", 0.3299, 0.6583, 0.0024], ["Si", 0.3362, 0.1635, 0.9983], ["Si", 0.5043, 0.4958, 0.9989], ["Si", 0.6625, 0.8332, 0.9995], ["Si", 0.4975, 0.9948, 0.0013], ["Si", 0.6728, 0.3273, 0.9993], ["Si", 0.8302, 0.6625, 0.9987], ["Si", 0.8336, 0.1589, 0.0007], ["C", 0.1655, 0.661, 0.0154], ["C", 0.3323, 0.9963, 0.0134], ["C", 0.1702, 0.1662, 0.0126], ["C", 0.3353, 0.4933, 0.013], ["C", 0.4958, 0.8281, 0.0142], ["C", 0.505, 0.3296, 0.0124], ["C", 0.6659, 0.6666, 0.0127], ["C", 0.832, 0.9939, 0.0141], ["C", 0.667, 0.1613, 0.0137], ["C", 0.8326, 0.4968, 0.0133], ["C", 0.0022, 0.8285, 0.0114], ["C", 0.9998, 0.3279, 0.0142], ["Si", 0.1664, 0.6661, 0.0555], ["Si", 0.3327, 0.9994, 0.0545], ["Si", 0.1678, 0.1674, 0.0541], ["Si", 0.3336, 0.498, 0.0545], ["Si", 0.4991, 0.8323, 0.055], ["Si", 0.5011, 0.3325, 0.054], ["Si", 0.6664, 0.6671, 0.0541], ["Si", 0.8329, 0.9987, 0.0547], ["Si", 0.6666, 0.1661, 0.0548], ["Si", 0.8326, 0.4993, 0.0546], ["Si", 0.0004, 0.8323, 0.0538], ["Si", 0.0003, 0.3319, 0.0549], ["C", 0.1667, 0.5, 0.0682], ["C", 0.3333, 0.8333, 0.0682], ["C", 0.1667, 1.0, 0.0682], ["C", 0.3333, 0.3333, 0.0682], ["C", 0.5, 0.6667, 0.0682], ["C", 0.5, 0.1667, 0.0682], ["C", 0.6667, 0.5, 0.0682], ["C", 0.8333, 0.8333, 0.0682], ["C", 0.6667, 1.0, 0.0682], ["C", 0.8333, 0.3333, 0.0682], ["C", 0.0, 0.6667, 0.0682], ["C", 0.0, 0.1667, 0.0682], ["Si", 0.1667, 0.5, 0.1094], ["Si", 0.3333, 0.8333, 0.1094], ["Si", 0.1667, 1.0, 0.1094], ["Si", 0.3333, 0.3333, 0.1094], ["Si", 0.5, 0.6667, 0.1094], ["Si", 0.5, 0.1667, 0.1094], ["Si", 0.6667, 0.5, 0.1094], ["Si", 0.8333, 0.8333, 0.1094], ["Si", 0.6667, 1.0, 0.1094], ["Si", 0.8333, 0.3333, 0.1094], ["Si", 0.0, 0.6667, 0.1094], ["Si", 0.0, 0.1667, 0.1094], ["C", 0.1667, 0.6667, 0.1231], ["C", 0.3333, 0.0, 0.1231], ["C", 0.1667, 0.1667, 0.1231], ["C", 0.3333, 0.5, 0.1231], ["C", 0.5, 0.8333, 0.1231], ["C", 0.5, 0.3333, 0.1231], ["C", 0.6667, 0.6667, 0.1231], ["C", 0.8333, 0.0, 0.1231], ["C", 0.6667, 0.1667, 0.1231], ["C", 0.8333, 0.5, 0.1231], ["C", 0.0, 0.8333, 0.1231], ["C", 0.0, 0.3333, 0.1231], ["Si", 0.1667, 0.6667, 0.1641], ["Si", 0.3333, 0.0, 0.1641], ["Si", 0.1667, 0.1667, 0.1641], ["Si", 0.3333, 0.5, 0.1641], ["Si", 0.5, 0.8333, 0.1641], ["Si", 0.5, 0.3333, 0.1641], ["Si", 0.6667, 0.6667, 0.1641], ["Si", 0.8333, 0.0, 0.1641], ["Si", 0.6667, 0.1667, 0.1641], ["Si", 0.8333, 0.5, 0.1641], ["Si", 0.0, 0.8333, 0.1641], ["Si", 0.0, 0.3333, 0.1641], ["C", 1.0, 0.5, 0.1776], ["C", 0.1667, 0.8333, 0.1776], ["C", 0.0, 0.0, 0.1776], ["C", 0.1667, 0.3333, 0.1776], ["C", 0.3333, 0.6667, 0.1776], ["C", 0.3333, 0.1667, 0.1776], ["C", 0.5, 0.5, 0.1776], ["C", 0.6667, 0.8333, 0.1776], ["C", 0.5, 1.0, 0.1776], ["C", 0.6667, 0.3333, 0.1776], ["C", 0.8333, 0.6667, 0.1776], ["C", 0.8333, 0.1667, 0.1776], ["Si", 1.0, 0.5, 0.2188], ["Si", 0.1667, 0.8333, 0.2188], ["Si", 0.0, 0.0, 0.2188], ["Si", 0.1667, 0.3333, 0.2188], ["Si", 0.3333, 0.6667, 0.2188], ["Si", 0.3333, 0.1667, 0.2188], ["Si", 0.5, 0.5, 0.2188], ["Si", 0.6667, 0.8333, 0.2188], ["Si", 0.5, 1.0, 0.2188], ["Si", 0.6667, 0.3333, 0.2188], ["Si", 0.8333, 0.6667, 0.2188], ["Si", 0.8333, 0.1667, 0.2188], ["C", 0.1667, 0.6667, 0.2325], ["C", 0.3333, 0.0, 0.2325], ["C", 0.1667, 0.1667, 0.2325], ["C", 0.3333, 0.5, 0.2325], ["C", 0.5, 0.8333, 0.2325], ["C", 0.5, 0.3333, 0.2325], ["C", 0.6667, 0.6667, 0.2325], ["C", 0.8333, 0.0, 0.2325], ["C", 0.6667, 0.1667, 0.2325], ["C", 0.8333, 0.5, 0.2325], ["C", 0.0, 0.8333, 0.2325], ["C", 0.0, 0.3333, 0.2325], ["H", 0.1667, 0.6667, 0.2557], ["H", 0.3333, 0.0, 0.2557], ["H", 0.1667, 0.1667, 0.2557], ["H", 0.3333, 0.5, 0.2557], ["H", 0.5, 0.8333, 0.2557], ["H", 0.5, 0.3333, 0.2557], ["H", 0.6667, 0.6667, 0.2557], ["H", 0.8333, 0.0, 0.2557], ["H", 0.6667, 0.1667, 0.2557], ["H", 0.8333, 0.5, 0.2557], ["H", 0.0, 0.8333, 0.2557], ["H", 0.0, 0.3333, 0.2557], ["O", 0.114, 0.3378, 0.8577], ["Ta", 0.451, 0.1407, 0.9314], ["O", 0.2772, 0.9211, 0.9173], ["N", 0.4681, 0.0051, 0.6361], ["Ta", 0.6652, 0.5272, 0.9339], ["O", 0.629, 0.6455, 0.9103], ["O", 0.5203, 0.4909, 0.9635], ["Si", 0.3808, 0.7956, 0.8314], ["O", 0.3258, 0.6991, 0.6311], ["O", 0.8693, 0.8944, 0.7175], ["O", 0.0709, 0.6085, 0.7372], ["O", 0.2038, 0.4824, 0.7532], ["Si", 0.4641, 0.0755, 0.8043], ["O", 0.0716, 0.0787, 0.9062], ["Ta", 0.1539, 0.9766, 0.8914], ["N", 0.4988, 0.2556, 0.6782], ["O", 0.4893, 0.5095, 0.7746], ["Ta", 0.5294, 0.2866, 0.8687], ["O", 0.5891, 0.1669, 0.7806], ["O", 0.1779, 0.3946, 0.631], ["O", 0.1607, 0.0236, 0.8522], ["N", 0.8311, 0.153, 0.9631], ["Ta", 0.3157, 0.4639, 0.8513], ["Ta", 0.9015, 0.3019, 0.8739], ["O", 0.9903, 0.5135, 0.8704], ["N", 0.5583, 0.3353, 0.9132], ["O", 0.7726, 0.5633, 0.8644], ["Si", 0.0717, 0.4559, 0.7304], ["O", 0.6401, 0.2998, 0.6292], ["O", 0.9695, 0.1519, 0.6846], ["O", 0.2998, 0.3851, 0.6773], ["Si", 0.5954, 0.9381, 0.9407], ["O", 0.8273, 0.4239, 0.7759], ["O", 0.7361, 0.0377, 0.7494], ["O", 0.3756, 0.8596, 0.7234], ["N", 0.9767, 0.7306, 0.6961], ["Ta", 0.3128, 0.4953, 0.7862], ["O", 0.93, 0.8035, 0.8372], ["O", 0.0227, 0.7742, 0.8886], ["N", 0.9215, 0.2943, 0.7354], ["N", 0.999, 0.5297, 0.6351], ["Si", 0.7789, 0.2449, 0.9411], ["N", 0.1493, 0.3447, 0.9589], ["O", 0.6869, 0.9223, 0.9115], ["O", 0.0874, 0.1589, 0.7413], ["N", 0.3471, 0.6224, 0.8207], ["O", 0.6442, 0.852, 0.9645], ["Si", 0.8253, 0.7274, 0.7087], ["Si", 0.4914, 0.1805, 0.6458], ["N", 0.9111, 0.2884, 0.915], ["Ta", 0.9022, 0.0919, 0.7217], ["N", 0.8139, 0.1531, 0.6316], ["Si", 0.5715, 0.5763, 0.7434], ["Ta", 0.004, 0.1598, 0.9397], ["O", 0.9855, 0.0121, 0.6319], ["N", 0.5351, 0.5198, 0.6357], ["O", 0.3026, 0.6339, 0.9669], ["O", 0.1502, 0.9304, 0.7402], ["Ta", 0.163, 0.7865, 0.7164], ["O", 0.4979, 0.9913, 0.9651], ["Ta", 0.2484, 0.5214, 0.6652], ["Si", 0.271, 0.782, 0.9356], ["N", 0.2219, 0.325, 0.8074], ["Ta", 0.5219, 0.8229, 0.7091], ["N", 0.0291, 0.014, 0.7974], ["Si", 0.683, 0.6777, 0.6469], ["Si", 0.9143, 0.5971, 0.8855], ["O", 0.35, 0.1747, 0.6294], ["Ta", 0.122, 0.8908, 0.8193], ["Ta", 0.4949, 0.4266, 0.679], ["O", 0.8087, 0.646, 0.9638], ["O", 0.8387, 0.6839, 0.6313], ["O", 0.2291, 0.804, 0.835], ["N", 0.9088, 0.2184, 0.7987], ["O", 0.5518, 0.7168, 0.739], ["O", 0.4937, 0.1609, 0.8353], ["O", 0.0074, 0.4914, 0.9668], ["N", 0.6899, 0.8314, 0.6343], ["N", 0.3532, 0.1627, 0.9612], ["Ta", 0.0161, 0.1717, 0.8223], ["O", 0.8416, 0.5397, 0.9165], ["O", 0.6297, 0.1111, 0.9247], ["Ta", 0.8361, 0.5979, 0.7781], ["O", 0.4373, 0.8154, 0.9256], ["O", 0.3636, 0.1289, 0.8897], ["O", 0.0214, 0.7373, 0.7891], ["N", 0.1654, 0.8409, 0.6292], ["O", 0.6966, 0.3191, 0.9618], ["Ta", 0.8353, 0.0278, 0.6536], ["Ta", 0.7851, 0.2153, 0.7687], ["N", 0.006, 0.0308, 0.9641], ["N", 0.4491, 0.3954, 0.8539], ["O", 0.6667, 0.7395, 0.8545], ["O", 0.4681, 0.9231, 0.8078], ["O", 0.1183, 0.4709, 0.6965], ["N", 0.7561, 0.6343, 0.7428], ["O", 0.1697, 0.6143, 0.9232], ["O", 0.7213, 0.2832, 0.8689], ["O", 0.722, 0.5967, 0.8096], ["O", 0.1965, 0.8087, 0.9646], ["Si", 0.1516, 0.5073, 0.9508], ["O", 0.378, 0.5853, 0.8837], ["Ta", 0.567, 0.7635, 0.8869], ["Ta", 0.1635, 0.0725, 0.7671], ["Ta", 0.0168, 0.6907, 0.6539], ["N", 0.2181, 0.7661, 0.6762], ["N", 0.2919, 0.0375, 0.7941], ["O", 0.8816, 0.1266, 0.8548], ["O", 0.697, 0.9744, 0.6911], ["Si", 0.3137, 0.844, 0.6452], ["N", 0.4257, 0.6799, 0.6824], ["Si", 0.767, 0.6771, 0.8415], ["N", 0.6931, 0.6439, 0.6827], ["O", 0.4766, 0.8405, 0.8612], ["O", 0.4906, 0.4467, 0.7209]]}, "definitions": "The barrier for holes is the channel's valence edge less the insulator's, and that for electrons is the insulator's conduction edge less the channel's. By our own rule, the glass's valence edge passes over one filled level for every 20 anions, which in oxides usually puts it 0.2 to 0.7 eV under the highest, and with nitrogen can put it further. Its conduction edge passes over up to as many empty levels that are spread over fewer than ten atoms.", "run_times": ["r²SCAN and HSE06 on the channel's crystal (8 atoms): 8 s on 16 vCPUs (Intel Xeon).", "melt, quench and vibrations of the glass with PET-MAD, 6 runs (105 atoms): 1,956 to 2,543 s each on 4 vCPUs (AMD EPYC).", "r²SCAN relaxation of the glass in the DFT code, 6 runs (105 atoms): 209 to 774 s each on 16 vCPUs (Intel Xeon).", "levels of the glass in the DFT code, once with HSE06 and twice with dielectric-dependent PBE0, 6 runs (105 atoms): 257 to 499 s each on 16 vCPUs (Intel Xeon).", "melt and quench of the insulator on the channel with PET-MAD, 10 runs (283 atoms): 594 to 4,422 s each on 16 vCPUs (AMD EPYC, Intel Xeon).", "r²SCAN relaxation of the stack in the DFT code, 10 runs (379 atoms): 228 to 555 s each on 16 vCPUs (Intel Xeon)."]}